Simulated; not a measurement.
{"formula": "K3MgH5", "space_group": "I4/mcm", "property": "Bader charges", "method": {"name": "r²SCAN, with Bader's analysis of the density", "program": "our DFT code", "known_error": "In our tests on over 100 crystals, our DFT code's and VASP's mean charges of an element differed by 0.01 e in the median, and by about 0.3 e at most, in perchlorates, where our DFT code's match a calculation with all the electrons."}, "notes": ["A Bader charge is not an oxidation state: in a salt it's usually smaller, and in an alloy it also counts how the atoms share the space.", "Our own script averages the atoms' charges, and gives any maximum of the density on a bond between two like atoms of a non-metal or metalloid to those atoms.", "The remaining notes are on the crystal's structure and ground state.", "The gap in r²SCAN is typically 20 to 30% too narrow, by our tests."], "values": {"mean_charges_e": {"K": 0.8, "Mg": 1.6, "H": -0.8}, "mean_basin_volumes_Å3": {"K": 22.6, "Mg": 7.1, "H": 18.4}}, "structure": {"cell": {"a": 7.49, "c": 11.918}, "sites": [["K", "4a", 0, 0, 0.25], ["K", "8h", 0.1799, 0.6799, 0], ["Mg", "4b", 0, 0.5, 0.25], ["H", "4c", 0, 0, 0], ["H", "16l", 0.1359, 0.6359, 0.3455]], "relaxed_in": "r²SCAN", "starting_structure": "a calculated one from the Alexandria database"}, "ground_state": {"method": "r²SCAN", "program": "our DFT code", "energy_above_hull_meV_per_atom": 40, "magnetic_order": "none"}, "run_times": {"this_property": ["Our DFT code, r²SCAN single point with Bader charges (18 atoms, 5×5×5 k-mesh): 19 s on 4 vCPUs (Intel Xeon)."]}}